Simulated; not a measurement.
{"formula": "Sc5Rh4Sn", "space_group": "P4/mmm", "property": "Bader charges", "method": {"name": "r²SCAN, with Bader's analysis of the density", "program": "our DFT code", "known_error": "In our tests on over 100 crystals, our DFT code's and VASP's mean charges of an element differed by 0.01 e in the median, and by about 0.3 e at most, in perchlorates, where our DFT code's match a calculation with all the electrons."}, "notes": ["Sites are numbered by element in the order of the structure's list, and are given only where an element's atoms differ by 0.05 e or more.", "A Bader charge is not an oxidation state: in a salt it's usually smaller, and in an alloy it also counts how the atoms share the space.", "Our own script averages the atoms' charges, and gives any maximum of the density on a bond between two like atoms of a non-metal or metalloid to those atoms.", "Electrons between the atoms, as in an electride, count as an atom's unless the density has a maximum there.", "The values leave out spin–orbit coupling."], "values": {"mean_charges_e": {"Sc": 1.54, "Rh": -1.65, "Sn": -1.08}, "charges_of_unlike_sites_e": {"Sc1": 1.57, "Sc2": 1.57, "Sc3": 1.49, "Rh1": -1.6, "Rh2": -1.7}, "mean_basin_volumes_Å3": {"Sc": 10.7, "Rh": 23.6, "Sn": 30.8}}, "structure": {"cell": {"a": 3.174, "c": 17.725}, "sites": [["Sc", "1a", 0, 0, 0], ["Sc", "2g", 0, 0, 0.1845], ["Sc", "2g", 0, 0, 0.3703], ["Rh", "2h", 0.5, 0.5, 0.0922], ["Rh", "2h", 0.5, 0.5, 0.2787], ["Sn", "1d", 0.5, 0.5, 0.5]], "relaxed_in": "r²SCAN", "starting_structure": "a calculated one from the Alexandria database"}, "ground_state": {"method": "r²SCAN", "program": "our DFT code", "energy_above_hull_meV_per_atom": 39, "magnetic_order": "none"}, "run_times": {"this_property": ["Our DFT code, r²SCAN single point with Bader charges (10 atoms, 484 k-points): 25 s on 4 vCPUs (AMD EPYC)."]}}